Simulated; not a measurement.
{"title": "On fluorinated bixbyite Y₂O₃(111), with 3.1 F per nm², one Y atom takes 2 I in exchange for the surface's halide", "sort": "ligand exchange", "process": "A model of a step in thermal atomic layer etching. Materials and reagents are varied systematically, so this pair needn't be a known or workable etch.", "surface": "fluorinated bixbyite Y₂O₃(111), with 3.1 F per nm². The reacting atom is one of the top Y atoms, chosen for its bonds to F. It starts with 3 O and 3 F as neighbours, of which no F is terminal.", "notation": "Each energy is that of its equation's right side less the left, so it's negative where energy is released. What isn't in square brackets is a gas.", "series": [{"series": "On fluorides and fluorinated surfaces, a metal atom takes 2 I in exchange for the surface's halide", "what_changes": "the surface", "here": "fluorinated bixbyite Y₂O₃(111), with 3.1 F per nm²"}, {"series": "On fluorinated bixbyite Y₂O₃(111), with 3.1 F per nm², one Y atom takes 2 of an anionic ligand in exchange for the surface's halide", "what_changes": "the ligand", "here": "I"}, {"series": "On fluorinated bixbyite Y₂O₃(111), with 3.1 F per nm², one Y atom takes one I after another", "what_changes": "their number", "here": 2}], "method": {"slab": "The slab was cut from the bulk crystal, with 3 trilayers, of which the lowest is held. Some of the top layer's O were each exchanged for two F, at places that were sought with the learned potential PET-MAD and ranked in r²SCAN+rVV10. Its back has the same ending, which is held too. For this record DFT relaxed all but the 43 held atoms of the slab's 126 (Y₄₈O₆₆F₁₂), in a periodic cell of 14.97 by 14.97 Å at 120° (1.94 nm²) that is 27.5 Å high.", "dft": "Plane-wave PAW DFT in our DFT code, with a cutoff of 570 eV (around which the plane waves fade out), the Γ point alone, Gaussian smearing of 0.02 eV and a dipole correction. Each gas is one molecule in a box, at the same cutoff. Structures were converged on r²SCAN+rVV10's own forces, to 0.03 eV/Å unless a doubt says otherwise, by our optimiser, in which a learned potential only chooses the next point. Each energy is then a single point with a search for lower electronic states, magnetic ones included. The values in HSE06-D3(BJ), rev-vdW-DF2, RPBE and ωB97M-V are such single points on r²SCAN+rVV10's structures, and not those methods' own minima or saddles. RPBE has no dispersion term, so can put a state that dispersion binds, as it does a large adsorbed molecule, far too high.", "search": "Each changed surface was searched with the potential PET-MAD-S 1.6, learned from r²SCAN without spin, with D3(BJ) added, in 144 to 528 relaxations from random starts, short hot dynamics, ligands placed anew and hops of anions. Only forms in which every ligand is whole and bonded to the reacting atom, and no other metal atom has moved by over 1.6 Å, were counted. Those counts include a deeper search, from new starts and with more moves of anions, for the surface with 2 I on its Y atom and 2 F fewer and the surface without its Y atom and 3 F. The vacancy was also searched without the limit on moves, which found nothing over 0.1 eV below the given form. More starts were then made from these states' forms and their relatives' (with other ligands, or more or fewer, on this slab or a like one), and most were first relaxed and ranked with a second learned potential. Such a start led DFT to the given form of [the surface without its Y atom and 3 F]. This record's counts and times leave out that ranking, and the starts that weren't kept. Molecules' shapes and spins were searched with the learned potential OrbMol-v2. DFT relaxed the lowest one or few of each, and its own lowest is given. A lower form may exist."}, "known_errors": ["This sort missed our check against the temperatures at which chlorosilanes and TiCl₄ begin to etch fluoride powders, which tests only an order. Over 17 cases, the energy of an atom's whole removal from one flat face in r²SCAN+rVV10 put 28 of 38 like pairs (74%) in the measured order, where the mark was 75% and chance gives 50%. Those cases rest on seven slabs, and no other ligand or sort of surface was tested.", "A search with twice the effort and another seed led DFT to a form of one of the changed surfaces over 0.1 eV lower in 11 of 46 repeated cases (by up to 1.33 eV). Those repeats were made without any deeper search. On halides, slabs with 1.5 to 2.1 times the atoms changed 12 cases' energies by 0.076 eV on average (2.1% of their mean size), and by at most 0.22. VASP, on the same structures and where it found the same total moments, changed 26 cases' energies by 0.035 eV on average (1.3% of their mean size), and by at most 0.18. A finer k-mesh changed 24 cases' energies by 0.007 eV on average (0.2% of their mean size), and by at most 0.08.", "With two or more ligands on the atom, one search alone can miss a far lower form. ", "Molecules and crystals passed our check of the changes between like cases, against measured or tabulated enthalpies, which include the vibrations that these energies lack. r²SCAN+rVV10's mean errors, with their shares of the enthalpies' mean size, were 0.17 eV (5%) for 19 sublimations of halides, 0.10 eV (9%) for 13 gaseous dimers and adducts, 0.31 eV (33%) for 9 gas reactions that each exchange two to four F for Cl (half of it from InF₃ alone) and 0.33 eV (35%) for 4 reactions that form gaseous acetylacetonates. In the first two groups its values mostly lie above the enthalpies. On r²SCAN+rVV10's structures the four shares were 4, 8, 50 and 52% in HSE06-D3(BJ); 11, 10, 39 and 46% in rev-vdW-DF2; 43, 42, 41 and 53% in RPBE; 4, 5, 35 and 24% in ωB97M-V.", "Energies are electronic ones, extrapolated to no smearing, with no zero-point, thermal or entropy terms and no spin–orbit coupling. They hold for this slab and coverage, and the slab's size wasn't varied for this case.", "These are differences between minima. No barrier was calculated, nor any decomposition of the ligands, and each gas is the one written molecule, though some would condense or form larger ones."], "values": [{"quantity": "energy to take up the last ligand from its acid", "definition": "[the surface with 1 I on its Y atom and 1 F fewer] + HI → [the surface with 2 I on its Y atom and 2 F fewer] + HF", "eV": {"r²SCAN+rVV10": 0.28, "HSE06-D3(BJ)": -0.07, "rev-vdW-DF2": 0.35, "RPBE": 0.57, "ωB97M-V": 0.23}, "agreement": "The 4 methods with dispersion disagree on the sign, and span 0.42 eV, or 150% of r²SCAN+rVV10's value. RPBE, without dispersion, has the same sign as r²SCAN+rVV10."}, {"quantity": "energy for the atom to leave with its ligands", "definition": "[the surface with 2 I on its Y atom and 2 F fewer] → [the surface without its Y atom and 3 F] + YFI₂", "eV": {"r²SCAN+rVV10": 8.32, "HSE06-D3(BJ)": 8.55, "rev-vdW-DF2": 7.46, "RPBE": 5.15, "ωB97M-V": 8.69}, "agreement": "The 4 methods with dispersion agree on the sign, and span 1.23 eV, or 15% of r²SCAN+rVV10's value. RPBE, without dispersion, has the same sign as r²SCAN+rVV10."}, {"quantity": "energy for the atom to leave as its plain halide", "definition": "[the starting surface] → [the surface without its Y atom and 3 F] + YF₃", "eV": {"r²SCAN+rVV10": 8.57, "HSE06-D3(BJ)": 8.31, "rev-vdW-DF2": 7.67, "RPBE": 5.84, "ωB97M-V": 8.84}, "agreement": "The 4 methods with dispersion agree on the sign, and span 1.17 eV, or 14% of r²SCAN+rVV10's value. RPBE, without dispersion, has the same sign as r²SCAN+rVV10."}, {"quantity": "energy of the whole removal from this site", "definition": "[the starting surface] + 2 HI → [the surface without its Y atom and 3 F] + YFI₂ + 2 HF", "eV": {"r²SCAN+rVV10": 8.67, "HSE06-D3(BJ)": 8.24, "rev-vdW-DF2": 7.98, "RPBE": 6.09, "ωB97M-V": 8.97}, "agreement": "The 4 methods with dispersion agree on the sign, and span 0.99 eV, or 11% of r²SCAN+rVV10's value. RPBE, without dispersion, has the same sign as r²SCAN+rVV10."}, {"quantity": "energy to take up the last ligand from another reagent", "definition": "[the surface with 1 I on its Y atom and 1 F fewer] + SiI₄ → [the surface with 2 I on its Y atom and 2 F fewer] + SiFI₃", "eV": {"r²SCAN+rVV10": -0.29, "HSE06-D3(BJ)": -0.44, "rev-vdW-DF2": -0.15, "RPBE": 0.09, "ωB97M-V": -0.34}, "agreement": "The 4 methods with dispersion agree on the sign, and span 0.29 eV, or 100% of r²SCAN+rVV10's value. RPBE, without dispersion, has the opposite sign to r²SCAN+rVV10."}, {"quantity": "energy of the whole removal from this site by that reagent", "definition": "[the starting surface] + 2 SiI₄ → [the surface without its Y atom and 3 F] + YFI₂ + 2 SiFI₃", "eV": {"r²SCAN+rVV10": 7.53, "HSE06-D3(BJ)": 7.49, "rev-vdW-DF2": 6.98, "RPBE": 5.12, "ωB97M-V": 7.81}, "agreement": "The 4 methods with dispersion agree on the sign, and span 0.83 eV, or 11% of r²SCAN+rVV10's value. RPBE, without dispersion, has the same sign as r²SCAN+rVV10."}], "notes": ["In the search for the surface with 1 I on its Y atom and 1 F fewer, the learned potential met a form 0.57 eV below its own lowest, in which a ligand was no longer bonded to the reacting atom, and which DFT didn't calculate. That form was passed over, so the state may be metastable.", "In the search for the surface with 2 I on its Y atom and 2 F fewer, the learned potential met a form 1.37 eV below its own lowest, in which a ligand was no longer bonded to the reacting atom, and which DFT didn't calculate. That form was passed over, so the state may be metastable."], "states": {"about": "All of these are r²SCAN+rVV10's, unless a key names another method. An atom's number is its place in the cell, and a bonded neighbour is any atom within about 1.3 times the sum of the covalent radii. A slab's gap and edges are those of the whole thin slab at its k-points, surface states and underside included, so they aren't the material's own. Where a molecule has no bound empty level, its LUMO is a state of its box. The dipole is the whole cell's, and is positive where its positive end is on top. Numbers differ from state to state. Positions are those of the reacting atom, its ligands and their bonded neighbours, or of the atoms around a vacancy, with the vacuum along +z.", "each": [{"state": "the starting surface", "formula": "Y₄₈O₆₆F₁₂", "bonded_neighbours_Å": {"Y102": "O86 2.19, O85 2.19, O84 2.19, F121 2.33, F123 2.33, F122 2.33"}, "bonds_that_tie_it_to_the_surface_Å": {"Y102": [2.19, 2.19, 2.19, 2.33, 2.33, 2.33]}, "bader_charges_e": {"Y102": 2.26}, "gap_eV": {"r²SCAN+rVV10": 4.25, "HSE06-D3(BJ)": 5.17}, "band_edges_from_the_vacuum_eV": {"r²SCAN+rVV10": {"highest_filled": -6.06, "lowest_empty": -1.8}, "HSE06-D3(BJ)": {"highest_filled": -6.75, "lowest_empty": -1.59}}, "dipole_e_Å": 0.07, "positions_Å": "O84 9.13 14.06 12.33; O85 7.61 10.98 12.33; O86 5.71 13.84 12.33; Y102 7.48 12.96 13.26; F121 7.43 14.99 14.40; F122 9.27 11.99 14.40; F123 5.75 11.90 14.40"}, {"state": "the surface with 1 I on its Y atom and 1 F fewer", "formula": "Y₄₈O₆₆IF₁₁", "bonded_neighbours_Å": {"Y102": "O85 2.15, O84 2.19, O86 2.19, F122 2.33, F121 2.34, I126 3.17"}, "bonds_that_tie_it_to_the_surface_Å": {"Y102": [2.15, 2.19, 2.19, 2.33, 2.34]}, "ligands'_bonds_to_metal_atoms_Å": ["I: I126–Y101 3.24, I126–Y102 3.17, I126–Y111 3.19"], "rise_from_its_starting_place_Å": 0.0, "bader_charges_e": {"Y102": 2.19, "I126": -0.73}, "gap_eV": {"r²SCAN+rVV10": 4.27, "HSE06-D3(BJ)": 5.18}, "dipole_e_Å": -0.15}, {"state": "the surface with 2 I on its Y atom and 2 F fewer", "formula": "Y₄₈O₆₆I₂F₁₀", "bonded_neighbours_Å": {"Y102": "O84 2.16, O85 2.16, O86 2.18, F121 2.32, I125 3.23, I126 3.25"}, "bonds_that_tie_it_to_the_surface_Å": {"Y102": [2.16, 2.16, 2.18, 2.32]}, "ligands'_bonds_to_metal_atoms_Å": ["I: I125–Y99 3.13, I125–Y102 3.23, I125–Y109 3.19", "I: I126–Y101 3.22, I126–Y102 3.25, I126–Y111 3.10"], "rise_from_its_starting_place_Å": 0.04, "bader_charges_e": {"Y102": 2.14, "I125": -0.72, "I126": -0.72, "sum over the ligands": -1.45}, "gap_eV": {"r²SCAN+rVV10": 4.27, "HSE06-D3(BJ)": 5.02}, "band_edges_from_the_vacuum_eV": {"r²SCAN+rVV10": {"highest_filled": -6.4, "lowest_empty": -2.13}, "HSE06-D3(BJ)": {"highest_filled": -6.93, "lowest_empty": -1.91}}, "dipole_e_Å": -0.32, "positions_Å": "O84 9.10 14.08 12.37; O85 7.58 10.99 12.36; O86 5.74 13.82 12.42; Y99 5.62 9.76 13.17; Y101 5.66 16.16 13.20; Y102 7.53 12.93 13.30; Y109 3.77 13.14 13.56; Y111 9.51 16.09 13.53; F121 9.34 11.95 14.38; I125 5.70 11.68 15.64; I126 7.47 15.15 15.66"}, {"state": "HI", "formula": "HI", "bonded_neighbours_Å": {"H1": "I2 1.61"}, "bader_charges_e": {"H1": -0.06, "I2": 0.06}}, {"state": "HF", "formula": "HF", "bonded_neighbours_Å": {"H1": "F2 0.92"}, "bader_charges_e": {"H1": 0.72, "F2": -0.72}}, {"state": "the surface without its Y atom and 3 F", "formula": "Y₄₇O₆₆F₉", "other_starts_relaxed_by_dft_lie_higher_by_eV": [0.17, 0.38, 0.61], "bonded_neighbours_Å": {"O85": "Y109 2.07, Y61 2.15, Y99 2.30", "O84": "Y110 2.07, Y59 2.15, Y100 2.30", "O86": "Y108 2.07, Y60 2.15, Y101 2.31", "F121": "Y109 2.23, Y100 2.24", "F122": "Y108 2.23, Y99 2.24", "F120": "Y110 2.23, Y101 2.24", "Y110": "O84 2.07, O117 2.23, O88 2.24, O92 2.28, F120 2.23", "Y108": "O86 2.07, O119 2.23, O89 2.23, O90 2.28, F122 2.23"}, "gap_eV": {"r²SCAN+rVV10": 3.64, "HSE06-D3(BJ)": 4.48}, "dipole_e_Å": 0.29, "positions_Å": "O84 9.35 14.15 12.23; O85 7.58 10.74 12.23; O86 5.52 13.98 12.23; Y108 4.05 13.18 13.46; Y110 9.39 15.81 13.46; F120 7.50 15.48 14.60; F121 9.66 11.68 14.60; F122 5.29 11.71 14.60"}, {"state": "YFI₂", "formula": "YI₂F", "bonded_neighbours_Å": {"Y1": "F2 1.95, I3 2.83, I4 2.83"}, "bader_charges_e": {"Y1": 2.11, "F2": -0.73, "I3": -0.69, "I4": -0.69}, "homo_lumo_gap_eV": {"r²SCAN+rVV10": 3.7, "HSE06-D3(BJ)": 4.18}, "positions_Å": "Y1 8.15 8.28 8.44; F2 8.39 6.35 8.36; I3 8.51 9.56 10.94; I4 7.49 9.65 6.06"}, {"state": "YF₃", "formula": "YF₃", "bonded_neighbours_Å": {"Y1": "F2 1.99, F4 1.99, F3 1.99"}, "bader_charges_e": {"Y1": 2.32, "F4": -0.77}}, {"state": "SiI₄", "formula": "SiI₄", "bonded_neighbours_Å": {"Si1": "I5 2.44, I3 2.44, I2 2.44, I4 2.44"}, "bader_charges_e": {"Si1": 2.04, "I5": -0.51}}, {"state": "SiFI₃", "formula": "SiI₃F", "bonded_neighbours_Å": {"Si1": "F2 1.58, I5 2.42, I3 2.42, I4 2.42"}, "bader_charges_e": {"Si1": 2.5, "F2": -0.87, "I5": -0.54}}]}, "run_times": ["r²SCAN+rVV10 relaxation in our DFT code, with the learned potential PET-MAD choosing the steps, 9 runs (122 to 126 atoms): 54 to 136 s each on 16 vCPUs (AMD EPYC, AMD EPYC 9755, Intel Xeon).", "r²SCAN+rVV10 single point in our DFT code, with a search for lower electronic states, 9 runs (122 to 126 atoms): 121 to 283 s each on 16 vCPUs (AMD EPYC, AMD EPYC 9755, Intel Xeon, Intel Xeon 6975P-C).", "search for low forms with the learned potential PET-MAD and D3(BJ), 7 runs (122 to 126 atoms): 808 to 2,881 s each on 16 vCPUs (AMD EPYC, Intel Xeon).", "search for low forms with the learned potential PET-MAD and D3(BJ) (126 atoms): 2,419 s on 32 vCPUs (AMD EPYC).", "rev-vdW-DF2 single point in our DFT code, with a search for lower electronic states, 4 runs (122 to 126 atoms): 57 to 267 s each on 16 vCPUs (AMD EPYC, AMD EPYC 9755, Intel Xeon, Intel Xeon 6975P-C).", "RPBE single point in our DFT code, with a search for lower electronic states, 4 runs (122 to 126 atoms): 89 to 110 s each on 16 vCPUs (AMD EPYC 9755, Intel Xeon, Intel Xeon 6975P-C).", "HSE06-D3(BJ) single point in our DFT code, with a search for lower electronic states (126 atoms): 28 s on one H200.", "ωB97M-V single point in our DFT code, with a search for lower electronic states (126 atoms): 46 s on one H200.", "HSE06-D3(BJ) single point in our DFT code, with a search for lower electronic states, 2 runs (126 atoms): 995 to 1,031 s each on 16 vCPUs (AMD EPYC 9755, Intel Xeon).", "ωB97M-V single point in our DFT code, with a search for lower electronic states, 2 runs (126 atoms): 1,831 to 2,019 s each on 16 vCPUs (AMD EPYC).", "search for a molecule's low forms with the learned potential OrbMol-v2, 6 runs (2 to 5 atoms): 9 to 16 s each on 8 vCPUs (AMD EPYC, Intel Xeon).", "r²SCAN+rVV10 relaxation of a molecule in our DFT code, with the learned potential OrbMol-v2 choosing the steps, 6 runs (2 to 5 atoms): 12 to 32 s each on 16 vCPUs (AMD EPYC, Intel Xeon).", "r²SCAN+rVV10 single point of a molecule in our DFT code, with a search for lower electronic states, 6 runs (2 to 5 atoms): 32 to 59 s each on 8 vCPUs (AMD EPYC, AMD EPYC 9755).", "rev-vdW-DF2 single point of a molecule in our DFT code, with a search for lower electronic states, 6 runs (2 to 5 atoms): 18 to 101 s each on 8 vCPUs (AMD EPYC, Intel Xeon).", "RPBE single point of a molecule in our DFT code, with a search for lower electronic states, 6 runs (2 to 5 atoms): 9 to 20 s each on 8 vCPUs (AMD EPYC, AMD EPYC 9755).", "HSE06-D3(BJ) single point of a molecule in our DFT code, with a search for lower electronic states, 3 runs (2 to 4 atoms): 19 to 25 s each on 8 vCPUs (AMD EPYC).", "ωB97M-V single point of a molecule in our DFT code, with a search for lower electronic states, 3 runs (2 to 4 atoms): 66 to 103 s each on 8 vCPUs (AMD EPYC).", "HSE06-D3(BJ) single point in our DFT code, with a search for lower electronic states (122 atoms): 22 s on one H100.", "ωB97M-V single point in our DFT code, with a search for lower electronic states (122 atoms): 58 s on one H100.", "HSE06-D3(BJ) single point of a molecule in our DFT code, with a search for lower electronic states (4 atoms): 9 s on one H100.", "ωB97M-V single point of a molecule in our DFT code, with a search for lower electronic states (4 atoms): 13 s on one H100.", "HSE06-D3(BJ) single point of a molecule in our DFT code, with a search for lower electronic states, 2 runs (5 atoms): 11 to 17 s each on one H200.", "ωB97M-V single point of a molecule in our DFT code, with a search for lower electronic states, 2 runs (5 atoms): 18 to 20 s each on one H200."]}